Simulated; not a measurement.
{"formula": "CaLa2Mn3O9", "space_group": "P-3c1", "property": "Bader charges", "method": {"name": "r²SCAN+U (U = 1.7 eV on Mn), with Bader's analysis of the density", "program": "our DFT code", "known_error": "In our tests on over 100 crystals, our DFT code's and VASP's mean charges of an element differed by 0.01 e in the median, and by about 0.3 e at most, in perchlorates, where our DFT code's match a calculation with all the electrons."}, "notes": ["A Bader charge is not an oxidation state: in a salt it's usually smaller, and in an alloy it also counts how the atoms share the space.", "Our own script averages the atoms' charges, and gives any maximum of the density on a bond between two like atoms of a non-metal or metalloid to those atoms.", "Electrons between the atoms, as in an electride, count as an atom's unless the density has a maximum there.", "The remaining notes are on the crystal's structure and ground state.", "r²SCAN+U can choose the wrong magnetic order, or give one to a crystal that really has none."], "caution": "The crystal's structure or ground state is in some doubt; see the notes after the results.", "structure": {"cell": {"a": 5.487, "c": 13.246}, "sites": [["Ca", "2a", 0, 0, 0.25], ["La", "4d", "1/3", "2/3", 0.0863], ["Mn", "2b", 0, 0, 0], ["Mn", "4d", "1/3", "2/3", 0.3322], ["O", "6f", 0.4343, 0, 0.25], ["O", "12g", 0.1143, 0.3377, 0.9177]], "relaxed_in": "r²SCAN+U (U = 1.7 eV on Mn)", "starting_structure": "a calculated one from the Alexandria database"}, "values": {"mean_charges_e": {"Ca": 1.62, "La": 2.16, "Mn": 1.87, "O": -1.28}, "mean_basin_volumes_Å3": {"Ca": 11.9, "La": 17.1, "Mn": 7.0, "O": 11.7}}, "ground_state": {"method": "r²SCAN+U", "program": "our DFT code", "energy_above_hull_meV_per_atom": 0, "magnetic_order": "ferromagnetic", "kind_of_order_is_decided_in_this_method": false}, "notes_on_the_results": {"notes": ["The remaining notes are on the crystal's structure and ground state.", "The Mn ions lie on a symmetry axis and, by a rough count from the net moment, may have their d level partly filled, and no run started from a Jahn–Teller distortion that alternates from ion to ion. So r²SCAN+U could have missed a gap that needs such a distortion, or an order of the orbitals or charges.", "The ground state's Fermi level lies about 1.3 eV above a gap of about 0.3 eV, with 4 electrons between them for every 30 atoms.", "The crystal comes out as a metal with its U, which suits insulators: a U favours moments, and an order of charges or orbitals that would open a gap can be missed."]}, "run_times": {"this_property": ["Our DFT code, r²SCAN+U single point with Bader charges (30 atoms, 243 k-points, spin-polarised): 74 s on 16 vCPUs (Intel Xeon)."]}}